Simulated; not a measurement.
{"formula": "CaSbSe2F", "space_group": "P4/nmm", "property": "lattice thermal conductivity", "of": {"temperature_K": 600}, "method": {"name": "the phonons' Boltzmann equation by relaxation times, with three-phonon and isotope scattering but none by electrons, and wave-like tunnelling between branches, on forces from r²SCAN+rVV10", "program": "The DFT code and phono3py 4.13, with our own scripts for the force constants", "known_error": "In our tests near 300 K, some in PBEsol, crystals that were too anharmonic for this method or had imaginary modes came out at 0.3 to 4 times the measured value."}, "notes": ["The crystal is taken as perfectly ordered, and any mixing of its elements on one kind of site, as in a solid solution, would usually lower the conductivity, and greatly if their masses differ widely.", "An element's sites are numbered in the order in which the structure lists them.", "The supercells' electrons are smeared by 0.2 eV, which weakens any anomaly that comes from the Fermi surface.", "The values leave out spin–orbit coupling.", "The remaining notes are on the crystal's structure and ground state.", "The ground state's two gaps alone don't show whether spin–orbit coupling has inverted the bands."], "caution": "Some of these results are doubtful; see the notes after them.", "values": {"conductivity_W_per_m_K": null}, "structure": {"origin_choice": 2, "cell": {"a": 3.983, "c": 14.131}, "sites": [["Ca", "2c", 0.25, 0.25, 0.0912], ["Sb", "2c", 0.25, 0.25, 0.6388], ["Se", "2c", 0.25, 0.25, 0.3888], ["Se", "2c", 0.25, 0.25, 0.8182], ["F", "2a", 0.75, 0.25, 0]], "relaxed_in": "r²SCAN+rVV10", "starting_structure": "a calculated one from the Alexandria database"}, "ground_state": {"method": "r²SCAN+rVV10", "program": "dft", "energy_above_hull_meV_per_atom": 22, "magnetic_order": "none"}, "notes_on_the_results": {"notes": ["The conductivity isn't settled, since the fitted force constants give imaginary phonons, among them one of 70i cm⁻¹ at Γ, moving the atoms mostly perpendicular to c, with 62% of its kinetic energy on Se (62% on Se1) and 38% on Sb. That may be the fit's error or a real instability.", "With the imaginary modes simply left out, phono3py gives 1.6 W/(m K) at 600 K, as a mean over directions, with principal values from 0.38 to 2.2. That is by relaxation times and tunnelling, and without four-phonon scattering. It may be far off, and counts as no value. In our test in DFT, five real crystals with modes of up to 110i cm⁻¹ came out at 0.3 to 1.9 times their measured conductivities.", "In r²SCAN+rVV10 the crystal has no gap, or one of under 0.1 eV. Heat that electrons carry, which is most of a good metal's, is left out, and so is their scattering of phonons. In our test, InAs, InSb and black phosphorus, whose calculated gaps are under 0.1 eV, came within 13% of their measured conductivities. Cu, TiC and θ-TaN came within 15% of the lattice's part in published calculations that have that scattering, but W was 4 times as high. Al was about 2 to 3.5 times as high as published even without it. TiN, HfN, TaC and NbC, which were checked for their high values, were 4 to 9 times as high as published lattice parts.", "Its harmonic spectrum, by frozen waves, leaves it unsettled whether any mode is imaginary. The lowest came out at 90i cm⁻¹ at Γ. This metal's bands cross so steeply that the k-mesh of its ground state shows a gap. In our test on such a metal, KMo₃Se₃, a strongly imaginary mode vanished with three times the k-points along its chains.", "The remaining notes are on the crystal's structure and ground state.", "The ground state's bands, in r²SCAN+rVV10, touch or overlap only slightly, and that functional can close a real gap."]}, "run_times": {"this_property": ["Drawing of randomly displaced supercells: 1 s on 4 vCPUs (Intel Xeon).", "r²SCAN+rVV10 single point, 86 runs: from 18 s (30 atoms, 30 k-points) to 89 s (50 atoms, 54 k-points) on 16 vCPUs, summing to 82 min.", "phono3py, harmonic phonons, after a fit of force constants to given forces (10 atoms, 1,125 q-points): 18 s on 16 vCPUs (AMD EPYC).", "phono3py, phonon Boltzmann transport by relaxation times with three-phonon scattering, after a fit of force constants to given forces (10 atoms, 1,125 q-points): 1.7 min on 16 vCPUs (AMD EPYC).", "Together these used 22 vCPU-hours."]}}